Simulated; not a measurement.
{"title": "First ligand exchange, on amorphous InGaZnO₄ with 6.9 OH per nm²: Si₂H₆ binds at O–H and loses SiH₃ as SiH₄", "sort": "first ligand exchange", "process": "Steps of this sort occur in a precursor's half-cycle of atomic layer deposition. These molecules and this surface are one of many combinations that were calculated for comparison, and need not be a working process.", "equation": "O–H* + Si₂H₆ → O–SiH₃* + SiH₄", "notation": "A star marks what is bound to the surface. SiH₃ is silyl.", "surface": "amorphous InGaZnO₄ with 6.9 OH per nm²", "molecules": ["Si₂H₆, disilane", "SiH₄, silane"], "series": [{"series": "on several surfaces: Si₂H₆ binds at X–H and loses SiH₃ as SiH₄", "what_changes": "the surface", "here": "amorphous InGaZnO₄ with 6.9 OH per nm²"}, {"series": "on amorphous InGaZnO₄ with 6.9 OH per nm²: SiH₃L binds at O–H and loses L as HL", "what_changes": "the ligand L", "here": "SiH₃"}], "method": {"slab": "The slab was cut from a glass that the learned potential PET-MAD-S 1.6 quenched from the melt, and that r²SCAN+rVV10 relaxed to zero stress. Its lower part is held, and carries three split water molecules. That potential placed the water, and annealed the slab, and r²SCAN+rVV10 then chose among several forms. This is one patch of 1.2 nm² of one glass, whose sites differ from each other and from other patches'. For this record DFT relaxed all but the 49 held atoms of the slab's 105 (Ga₁₂In₁₂Zn₁₂H₁₄O₅₅), in a periodic cell of 10.83 by 10.76 Å at 88° (1.16 nm²) that is 27.5 Å high. Any DFT that went into making the slab beforehand, as for its lattice constants, was done in our DFT code, another plane-wave PAW code.", "dft": "Plane-wave PAW DFT in VASP 6.6.1, with a cutoff of 500 eV, the Γ point alone, Gaussian smearing of 0.01 eV and a dipole correction. Each gas is one molecule in a box, at the same cutoff. The PAW datasets are VASP's Ga_d, H_GW, In_d, O_GW_new, Si and Zn_GW, whose projectors are applied in real space on slabs. Structures were converged on r²SCAN+rVV10's own forces, to 0.03 eV/Å unless a doubt says otherwise, by our optimiser, in which a learned potential only chooses the next point. Each energy is then a single point from a fresh start, with its total moment held at a whole number. Where a closed shell on a slab had orbitals that polarise easily, or a narrow gap, a start with opposed moments was tried too, and a triplet if that won, if the gap was narrow or, in r²SCAN+rVV10, if one atom had filled and empty levels close together. A molecule with a small gap was tried at other total moments. Other methods began from r²SCAN+rVV10's moments, and on a slab kept an open shell's total. The lowest state is given, and that search can miss a lower one. The values in HSE06-D3(BJ), rev-vdW-DF2 and RPBE are such single points on r²SCAN+rVV10's structures, and not those methods' own minima or saddles. RPBE has no dispersion term, so can put a state that dispersion binds, as it does a large adsorbed molecule, far too high. The values on a finer k-mesh are single points on the same structures. Short launches in RPBE start each run, seed its spins, and print the charges of r²SCAN+rVV10's orbitals, which they then hold still. Their energies and forces, of which VASP can warn, aren't used.", "search": "Paths were searched with the potential PET-MAD (PET-MAD-S 1.6, learned from r²SCAN without spin), with D3(BJ) added. From 11 choices of reacting atoms it relaxed 224 poses with the bonds half made, tried to climb from 39 of them to saddles, and drove the bonds from 20 other starts, and found 15 paths, repeats included. The choices were of these sorts: at an OH bonded to one Ga, with that group's own hydrogen; at an OH bonded to two Zn, with that group's own hydrogen; at an OH bonded to one Ga and one In, with that group's own hydrogen; at an OH bonded to one Ga, with the proton of a neighbour, an OH bonded to one Ga; at an OH bonded to two Zn, with the proton of a neighbour, an OH bonded to one In and one Zn; at an OH bonded to one Ga, with the proton of a neighbour, an OH bonded to two Zn; at an OH bonded to one Ga and one In, with the proton of a neighbour, an OH bonded to one Ga and one In. A second learned potential made 178 further searches for saddles and relaxed 200 poses of the adsorbed gas. The path that is given began as the second potential's proposal. 8 of the lowest paths were then tried in DFT. The record gives one that runs downhill from the gas if there is one, and otherwise the lowest, preferring those without side reactions. Each saddle has a negative curvature in DFT, and was followed down on both sides. A lower path, or another reaction altogether, may exist. Any barrier between the gas and the path's start wasn't searched for in DFT.", "zero_point_terms": "They are harmonic, from the vibrations of 11 atoms at and around the reacting bonds, with all the others held. Each is for r²SCAN+rVV10's own states, and needn't suit a method whose value is between others. DFT's are from central differences of 0.03 Å, which soften the turning of an X–H, so that a free H₂'s or HF's reads up to about 200i cm⁻¹. "}, "known_errors": ["This sort of step missed our check against measurements. Against 4 measured apparent activation energies, of silanes with silica's OH and of water with Al–CH₃, with zero-point terms added, r²SCAN+rVV10 was off by 0.27 eV on average (31% of their mean size), and too low in 2. On the same structures the error was 0.26 eV (30%) in HSE06-D3(BJ), 0.28 eV (33%) in rev-vdW-DF2, 0.48 eV (56%) in RPBE. Of 5 differences over 0.3 eV between those cases, r²SCAN+rVV10 had the right sign in 3, and was off by 0.45 eV (55%) on average. One reference was measured in supercritical CO₂, and one is our slope through two measured rates. No barrier of a metal precursor, or on a nitride, was checked. As a rough test of energies, one molecule's ligand exchanges in r²SCAN+rVV10 released this share of a whole cycle's measured heat, which includes the film's condensation: 72% for Al₂O₃. These checks, and any counts of repeated searches, are from calculations in our DFT code, another code. On our DFT code's structures for 81 cases, VASP's barriers and energies differed from that code's by a mean 0.016 eV in r²SCAN+rVV10 (1.4% of their mean size), by 0.009 eV or less in HSE06-D3(BJ) and RPBE (under 1%), and by 0.031 eV in rev-vdW-DF2 (3%). In the 38 quickest of 64 cases that were repeated whole, r²SCAN+rVV10's values differed by a median 0.013 eV (1%). But three of those searches ended with another path or site, and had values up to fourfold, or 1.5 eV, apart.", "In 97 random steps of this kind, searched with one potential, a second search with twice the tries found a path more than 0.1 eV lower, or one with no barrier, in 16, where barriers averaged 0.9 eV. Three slower ones hadn't ended, and neither search can find a mechanism that wasn't among its routes.", "In our DFT code, a finer k-mesh moved barriers and reaction energies by under 0.01 eV on average (under 1%), and by 0.17 eV at most.", "Energies are electronic ones, extrapolated to no smearing, with no zero-point, thermal or entropy terms and no spin–orbit coupling. They hold for this slab and coverage, and the slab's size wasn't varied for this case."], "reacting_bonds": {"site_and_mechanism": "at an OH bonded to one Ga, with that group's own hydrogen", "bonds_to_form": ["H102–Si110", "Si106–O66"], "bonds_to_break": ["O66–H102", "Si106–Si110"]}, "outcome": "One saddle was found on the path.", "values": [{"quantity": "barrier", "definition": "The energy of the saddle less that of the adsorbed complex. The path itself starts 0.04 eV above the latter, and no barrier between those two was calculated.", "eV": {"r²SCAN+rVV10": 1.06, "HSE06-D3(BJ)": 1.03, "rev-vdW-DF2": 1.07, "RPBE": 1.4, "r²SCAN+rVV10 on a finer k-mesh": 1.02}, "agreement": "The slab's 3 methods with dispersion span 0.04 eV, or 4% of r²SCAN+rVV10's value.", "zero_point_term_to_add_eV": {"r²SCAN+rVV10": -0.06}}, {"quantity": "saddle's energy from the gas", "definition": "The energy of the saddle less that of the reactants apart. It's negative where the saddle lies below the gas's level.", "eV": {"r²SCAN+rVV10": 0.51, "HSE06-D3(BJ)": 0.4, "rev-vdW-DF2": 0.59, "RPBE": 1.63, "r²SCAN+rVV10 on a finer k-mesh": 0.48}, "agreement": "The slab's 3 methods with dispersion agree on the sign, and span 0.19 eV, or 37% of r²SCAN+rVV10's value. RPBE, without dispersion, has the same sign as r²SCAN+rVV10.", "zero_point_term_to_add_eV": {"r²SCAN+rVV10": -0.02}}, {"quantity": "reverse barrier", "definition": "The energy of the saddle less that of the path's end.", "eV": {"r²SCAN+rVV10": 1.99, "HSE06-D3(BJ)": 1.89, "rev-vdW-DF2": 1.93, "RPBE": 2.09, "r²SCAN+rVV10 on a finer k-mesh": 1.95}, "agreement": "The slab's 3 methods with dispersion span 0.10 eV, or 5% of r²SCAN+rVV10's value.", "zero_point_term_to_add_eV": {"r²SCAN+rVV10": -0.01}}, {"quantity": "largest rise", "definition": "Each method's own largest rise from one state to a later one, between the reactants and the products, among the states that it calculated. In r²SCAN+rVV10 it's from the adsorbed complex to the saddle.", "eV": {"r²SCAN+rVV10": 1.06, "HSE06-D3(BJ)": 1.03, "rev-vdW-DF2": 1.07, "RPBE": 1.63, "r²SCAN+rVV10 on a finer k-mesh": 1.02}, "agreement": "The slab's 3 methods with dispersion span 0.04 eV, or 4% of r²SCAN+rVV10's value.", "zero_point_term_to_add_eV": {"r²SCAN+rVV10": -0.06}}, {"quantity": "adsorption energy", "definition": "The energy of the adsorbed complex less that of the reactants apart. It's negative where the gas binds, before it reacts. Places near the reacting sites were searched, and DFT also began from the lowest pose of a separate search over the whole face.", "eV": {"r²SCAN+rVV10": -0.55, "HSE06-D3(BJ)": -0.63, "rev-vdW-DF2": -0.48, "RPBE": 0.23, "r²SCAN+rVV10 on a finer k-mesh": -0.54}, "agreement": "The slab's 3 methods with dispersion agree on the sign, and span 0.15 eV, or 27% of r²SCAN+rVV10's value. RPBE, without dispersion, has the opposite sign to r²SCAN+rVV10.", "zero_point_term_to_add_eV": {"r²SCAN+rVV10": 0.05}}, {"quantity": "reaction energy", "definition": "The energy of the products apart less that of the reactants apart. It's negative where the step releases energy. The surface after was relaxed from this path's end, and may not be in its lowest form.", "eV": {"r²SCAN+rVV10": -1.1, "HSE06-D3(BJ)": -1.06, "rev-vdW-DF2": -1.02, "RPBE": -0.74, "r²SCAN+rVV10 on a finer k-mesh": -1.1}, "agreement": "The slab's 3 methods with dispersion agree on the sign, and span 0.08 eV, or 7% of r²SCAN+rVV10's value. RPBE, without dispersion, has the same sign as r²SCAN+rVV10.", "zero_point_term_to_add_eV": {"r²SCAN+rVV10": -0.05}}, {"quantity": "reaction energy to the lowest product found", "definition": "The same equation's energy, to the lowest product of a separate search over sites and conformers, which a learned potential proposed and DFT relaxed. No path to that product was calculated. This case's series take this value. Its route or site, before it relaxed: at an OH bonded to one Ga, with the proton of a neighbour, an OH bonded to one Ga. In it O66 is bonded to Si106 and Ga81; O97 is bonded to H102 and Ga83; H102 is bonded to O97; Si106 is bonded to H107, H108, H109 and O66.", "eV": {"r²SCAN+rVV10": -1.19, "HSE06-D3(BJ)": -1.17, "rev-vdW-DF2": -1.11, "RPBE": -0.74, "r²SCAN+rVV10 on a finer k-mesh": -1.18}, "agreement": "The slab's 3 methods with dispersion agree on the sign, and span 0.08 eV, or 7% of r²SCAN+rVV10's value. RPBE, without dispersion, has the same sign as r²SCAN+rVV10."}, {"quantity": "reaction energy before anything leaves", "definition": "The energy of the path's end less that of the reactants apart.", "eV": {"r²SCAN+rVV10": -1.48, "HSE06-D3(BJ)": -1.49, "rev-vdW-DF2": -1.34, "RPBE": -0.46, "r²SCAN+rVV10 on a finer k-mesh": -1.48}, "agreement": "The slab's 3 methods with dispersion agree on the sign, and span 0.15 eV, or 10% of r²SCAN+rVV10's value. RPBE, without dispersion, has the same sign as r²SCAN+rVV10.", "zero_point_term_to_add_eV": {"r²SCAN+rVV10": 0.0}}, {"quantity": "desorption energy of what leaves", "definition": "The energy of the products apart less that of the path's end. It includes the surface's relaxation afterwards, and no barrier to it was searched for.", "eV": {"r²SCAN+rVV10": 0.38, "HSE06-D3(BJ)": 0.43, "rev-vdW-DF2": 0.32, "RPBE": -0.28, "r²SCAN+rVV10 on a finer k-mesh": 0.37}, "agreement": "The slab's 3 methods with dispersion agree on the sign, and span 0.11 eV, or 29% of r²SCAN+rVV10's value. RPBE, without dispersion, has the opposite sign to r²SCAN+rVV10.", "zero_point_term_to_add_eV": {"r²SCAN+rVV10": -0.05}}], "rate_constants": {"about": "log₁₀ of rates in s⁻¹ over one saddle at one site, by harmonic transition-state theory. Each takes its method's energies, and r²SCAN+rVV10's quantum vibrations of the atoms that the zero-point terms cover, with those under 50 cm⁻¹ raised to that. The spread is that of the methods with dispersion. It isn't the whole error, since tunnelling, other paths, anharmonic motion and the other atoms' entropy are left out. None is given where a barrier is too low for the theory, or from a molecule that the method binds by under 3kT. They haven't been checked against measurements, and aren't rates of growth or etching.", "tables": [{"of": "From the gas over the saddle. It's for a free site and an ideal gas at 1 Torr, and holds while adsorbed molecules mostly desorb again. None is given where they would mostly fill the site.", "rates": [{"celsius": 100, "log10_per_second": {"r²SCAN+rVV10": -5.9, "HSE06-D3(BJ)": -4.4, "rev-vdW-DF2": -7.0, "RPBE": -21.0}, "spread_in_decades": 2.6}, {"celsius": 200, "log10_per_second": {"r²SCAN+rVV10": -4.4, "HSE06-D3(BJ)": -3.2, "rev-vdW-DF2": -5.3, "RPBE": -16.4}, "spread_in_decades": 2.1}, {"celsius": 300, "log10_per_second": {"r²SCAN+rVV10": -3.4, "HSE06-D3(BJ)": -2.4, "rev-vdW-DF2": -4.2, "RPBE": -13.3}, "spread_in_decades": 1.8}, {"celsius": 400, "log10_per_second": {"r²SCAN+rVV10": -2.7, "HSE06-D3(BJ)": -1.9, "rev-vdW-DF2": -3.4, "RPBE": -11.1}, "spread_in_decades": 1.5}]}, {"of": "From the adsorbed complex over the saddle. The molecule can desorb instead, so this doesn't rank gases by how readily they react.", "rates": [{"celsius": 100, "log10_per_second": {"r²SCAN+rVV10": -1.6, "HSE06-D3(BJ)": -1.2, "rev-vdW-DF2": -1.8, "RPBE": null}, "spread_in_decades": 0.6}, {"celsius": 200, "log10_per_second": {"r²SCAN+rVV10": 1.3, "HSE06-D3(BJ)": 1.6, "rev-vdW-DF2": 1.1, "RPBE": null}, "spread_in_decades": 0.5}, {"celsius": 300, "log10_per_second": {"r²SCAN+rVV10": 3.1, "HSE06-D3(BJ)": 3.3, "rev-vdW-DF2": 3.0, "RPBE": null}, "spread_in_decades": 0.3}, {"celsius": 400, "log10_per_second": {"r²SCAN+rVV10": 4.4, "HSE06-D3(BJ)": 4.6, "rev-vdW-DF2": 4.3, "RPBE": null}, "spread_in_decades": 0.3}]}, {"of": "Backwards from the path's end over the saddle. The molecule can desorb instead, so this doesn't rank gases by how readily they react.", "rates": [{"celsius": 100, "log10_per_second": {"r²SCAN+rVV10": -15.1, "HSE06-D3(BJ)": -13.8, "rev-vdW-DF2": -14.4, "RPBE": null}, "spread_in_decades": 1.3}, {"celsius": 200, "log10_per_second": {"r²SCAN+rVV10": -9.5, "HSE06-D3(BJ)": -8.4, "rev-vdW-DF2": -8.9, "RPBE": null}, "spread_in_decades": 1.1}, {"celsius": 300, "log10_per_second": {"r²SCAN+rVV10": -5.8, "HSE06-D3(BJ)": -5.0, "rev-vdW-DF2": -5.4, "RPBE": null}, "spread_in_decades": 0.8}, {"celsius": 400, "log10_per_second": {"r²SCAN+rVV10": -3.3, "HSE06-D3(BJ)": -2.5, "rev-vdW-DF2": -2.9, "RPBE": null}, "spread_in_decades": 0.8}]}]}, "notes": ["HSE06-D3(BJ)'s exact exchange is on VASP's coarser grid (PRECFOCK = Fast). "], "states": {"about": "All of these are r²SCAN+rVV10's, unless a key names another method. An atom's number is its place in the cell, and a bonded neighbour is any atom within about 1.3 times the sum of the covalent radii, which at a saddle can be a mere contact. Energies count from the surface before the step, with any arriving gas far away. An imaginary wavenumber is from DFT's curvature along a direction that the optimiser's model gave, so its size is roughly a lower limit. Stiff vibrations are the harmonic ones above 1300 cm⁻¹, of the atoms around the reacting bonds alone. A slab's gap and edges are those of the whole thin slab at its k-points, surface states and underside included, so they aren't the material's own. Where a molecule has no bound empty level, its LUMO is a state of its box. The dipole is the whole cell's, and is positive where its positive end is on top. Bader's charges are from VASP's smooth valence density, in basins that critic2 found, and in tests lay up to 0.23 e from those of our DFT code (about 6% of Si's, and 10% of H's). Bader's charges are left out where their basins were doubtful, and on a slab with covalent bonds between like atoms, where their signs can mislead. Hirshfeld's are on another scale, and are usually several times smaller. ", "in_order": [{"state": "the surface before the step", "is": "a minimum", "lengths_Å": {"O66–H102": 0.97}, "stiff_vibrations_per_cm": [3694], "bonded_neighbours_Å": {"O66": "H102 0.97, Ga81 1.79", "H102": "O66 0.97"}, "bader_charges_e": {"O66": -1.27, "H102": 0.65}, "hirshfeld_charges_e": {"O66": -0.37, "H102": 0.11}, "gap_eV": {"r²SCAN+rVV10": 1.87, "HSE06-D3(BJ)": 3.01}, "band_edges_from_the_vacuum_eV": {"r²SCAN+rVV10": {"highest_filled": -5.86, "lowest_empty": -3.99}, "HSE06-D3(BJ)": {"highest_filled": -6.69, "lowest_empty": -3.68}}, "dipole_e_Å": -0.34}, {"state": "the arriving gas", "is": "a molecule of Si₂H₆", "lengths_Å": {"Si106–Si110": 2.33}, "stiff_vibrations_per_cm": [2206, 2213, 2216, 2217, 2226, 2227], "bonded_neighbours_Å": {"Si106": "H109 1.48, H108 1.48, H107 1.48, Si110 2.33", "Si110": "H111 1.48, H113 1.48, H112 1.48, Si106 2.33"}, "hirshfeld_charges_e": {"Si106": 0.22, "Si110": 0.22}, "homo_lumo_gap_eV": {"r²SCAN+rVV10": 7.19, "HSE06-D3(BJ)": 7.49}}, {"state": "the adsorbed complex", "is": "a minimum off the path, the lowest that was found with the gas whole, which may lie at another site", "energy_eV": -0.55, "lengths_Å": {"Si106–Si110": 2.34, "H112–Ga70": 2.54, "Si106–O66": 2.92}, "stiff_vibrations_per_cm": [2170, 2184, 2187, 2195, 2203, 2247, 3664], "bonded_neighbours_Å": {"O66": "H102 0.97, Ga81 1.80", "Ga70": "O79 1.82, O77 1.86, O56 1.89, O74 1.89", "Si106": "H108 1.48, H109 1.49, H107 1.49, Si110 2.34", "Si110": "H113 1.49, H112 1.49, H111 1.49, Si106 2.34", "H112": "Si110 1.49"}, "bader_charges_e": {"O66": -1.29, "Ga70": 1.89, "Si106": 2.04, "Si110": 1.79, "H112": -0.64, "sum over the atoms from the gas": 0.03}, "hirshfeld_charges_e": {"O66": -0.33, "Ga70": 0.48, "Si106": 0.22, "Si110": 0.22, "H112": -0.07}, "gap_eV": {"r²SCAN+rVV10": 1.87, "HSE06-D3(BJ)": 3.0}, "dipole_e_Å": -0.36}, {"state": "the path's start", "is": "a minimum", "energy_eV": -0.51, "lengths_Å": {"H102–Si110": 2.9, "Si106–O66": 2.76, "O66–H102": 0.98, "Si106–Si110": 2.33}}, {"state": "the saddle", "is": "a saddle", "energy_eV": 0.51, "lengths_Å": {"H102–Si110": 2.33, "Si106–O66": 1.72, "O66–H102": 1.02, "Si106–Si110": 3.07}, "angles_deg": {"O66–H102–Si110": 131, "Si106–Si110–H102": 46, "H102–O66–Si106": 106, "Si110–Si106–O66": 74}, "stiff_vibrations_per_cm": [1965, 2021, 2036, 2152, 2258, 2285, 2810], "bonded_neighbours_Å": {"O66": "H102 1.02, Si106 1.72, Ga81 1.89", "H102": "O66 1.02", "Si106": "H109 1.47, H107 1.47, H108 1.50, O66 1.72", "Si110": "H113 1.52, H111 1.52, H112 1.53"}, "bader_charges_e": {"O66": -1.49, "H102": 0.65, "Si106": 2.69, "Si110": 1.42}, "hirshfeld_charges_e": {"O66": -0.21, "H102": 0.1, "Si106": 0.34, "Si110": 0.04}, "gap_eV": {"r²SCAN+rVV10": 0.94, "HSE06-D3(BJ)": 1.59}, "dipole_e_Å": -0.53}, {"state": "the path's end", "is": "a minimum", "energy_eV": -1.48, "lengths_Å": {"H102–Si110": 1.48, "Si106–O66": 1.62, "O66–H102": 3.39, "Si106–Si110": 4.31}, "stiff_vibrations_per_cm": [2098, 2191, 2196, 2199, 2213, 2249, 2262], "bonded_neighbours_Å": {"O66": "Si106 1.62, Ga81 1.80", "H102": "Si110 1.48", "Si106": "H107 1.48, H109 1.49, H108 1.50, O66 1.62", "Si110": "H102 1.48, H113 1.48, H111 1.49, H112 1.49"}, "bader_charges_e": {"O66": -1.48, "H102": -0.62, "Si106": 2.79, "Si110": 2.58}, "hirshfeld_charges_e": {"O66": -0.36, "H102": -0.06, "Si106": 0.35, "Si110": 0.27}, "gap_eV": {"r²SCAN+rVV10": 1.82, "HSE06-D3(BJ)": 2.95}, "dipole_e_Å": -0.42}, {"state": "the surface after the step", "is": "a minimum", "lengths_Å": {"Si106–O66": 1.62}, "stiff_vibrations_per_cm": [2101, 2197, 2202], "bonded_neighbours_Å": {"O66": "Si106 1.62, Ga81 1.80", "Si106": "H109 1.49, H107 1.49, H108 1.50, O66 1.62"}, "bader_charges_e": {"O66": -1.48, "Si106": 2.8}, "hirshfeld_charges_e": {"O66": -0.36, "Si106": 0.36}, "gap_eV": {"r²SCAN+rVV10": 1.81, "HSE06-D3(BJ)": 2.95}, "band_edges_from_the_vacuum_eV": {"r²SCAN+rVV10": {"highest_filled": -5.91, "lowest_empty": -4.09}, "HSE06-D3(BJ)": {"highest_filled": -6.72, "lowest_empty": -3.77}}, "dipole_e_Å": -0.41}, {"state": "the leaving gas", "is": "a molecule of SiH₄", "lengths_Å": {"H102–Si110": 1.48}, "stiff_vibrations_per_cm": [2233, 2243, 2244, 2244], "bonded_neighbours_Å": {"H102": "Si110 1.48", "Si110": "H111 1.48, H102 1.48, H113 1.48, H112 1.48"}, "bader_charges_e": {"H102": -0.65, "Si110": 2.6}, "hirshfeld_charges_e": {"H102": -0.07, "Si110": 0.29}, "homo_lumo_gap_eV": {"r²SCAN+rVV10": 8.76, "HSE06-D3(BJ)": 9.01}}]}, "structures": {"about": "Positions in Å of the reacting groups and the atoms that hold them, with the vacuum along +z. The slab is periodic in its plane, so two bonded atoms may be printed a cell apart. The minima and saddles are r²SCAN+rVV10's.", "the path's start": "O66 7.16 6.44 17.74; Ga81 8.51 6.44 16.55; H102 6.83 7.35 17.82; Si106 5.64 4.31 18.61; H107 4.78 3.11 18.91; H108 6.67 3.79 17.68; H109 6.24 4.70 19.91; Si110 4.30 5.95 17.65; H111 2.85 5.65 17.85; H112 4.53 6.05 16.18; H113 4.51 7.28 18.27", "the saddle": "O66 7.12 6.12 17.61; Ga81 8.56 6.42 16.43; H102 6.30 6.73 17.65; Si106 6.68 4.68 18.44; H107 5.67 3.82 17.80; H108 8.00 4.00 18.24; H109 6.47 4.88 19.88; Si110 4.06 6.24 18.07; H111 3.21 5.26 18.85; H112 3.57 5.85 16.67; H113 3.22 7.49 18.23", "the path's end": "O66 7.23 5.67 17.68; Ga81 8.49 6.36 16.60; H102 4.45 7.49 18.34; Si106 7.13 4.18 18.32; H107 5.75 3.65 18.18; H108 8.05 3.22 17.63; H109 7.50 4.18 19.76; Si110 3.47 6.45 17.98; H111 3.60 5.29 18.90; H112 3.76 5.95 16.61; H113 2.09 6.96 18.05"}, "run_times": ["search for the step's paths with the learned potential PET-MAD and D3(BJ) (113 atoms): 9,662 s on 16 vCPUs (AMD EPYC).", "first guesses at the step's saddles with the learned potential PET-MAD and D3(BJ) (113 atoms): 641 s on 16 vCPUs (AMD EPYC).", "searches for saddles and their ends with a learned potential, and not DFT, 3 runs (113 atoms): 63 to 572 s each on one shared H100.", "turning groups about their bonds, with no energies: 4 s on 4 vCPUs (AMD EPYC).", "relaxations with a learned potential, and not DFT, 2 runs (108 to 113 atoms): 24 to 40 s each on one shared H100.", "checks of the proposed structures with the learned potential PET-MAD and D3(BJ), 2 runs (113 atoms): 34 to 297 s each on 8 vCPUs (AMD EPYC).", "r²SCAN+rVV10 relaxation in VASP, with the learned potential PET-MAD choosing the steps, 11 runs (105 to 113 atoms): 822 to 7,787 s each on 32 vCPUs (AMD EPYC, Intel Xeon).", "r²SCAN+rVV10 single point in VASP, after a rough start in RPBE, 20 runs (105 to 113 atoms): 478 to 1,566 s each on 32 vCPUs (AMD EPYC, Intel Xeon).", "r²SCAN+rVV10 relaxation of a molecule in VASP, with the learned potential PET-MAD choosing the steps, 3 runs (5 to 8 atoms): 90 to 144 s each on 8 vCPUs (AMD EPYC, Intel Xeon).", "r²SCAN+rVV10 single point of a molecule in VASP, after a rough start in RPBE, 5 runs (5 to 8 atoms): 69 to 97 s each on 8 vCPUs (AMD EPYC, Intel Xeon).", "r²SCAN+rVV10 search for saddles and their ends in VASP, with the learned potential PET-MAD choosing the steps (113 atoms): 50,990 s on 32 vCPUs (AMD EPYC).", "search for the lowest product with the learned potential PET-MAD and D3(BJ) (113 atoms): 534 s on 16 vCPUs (AMD EPYC).", "relaxations with the learned potential PET-MAD and D3(BJ) (108 atoms): 180 s on 16 vCPUs (AMD EPYC).", "rev-vdW-DF2 single point in VASP, after a rough start in RPBE, 6 runs (105 to 113 atoms): 551 to 1,255 s each on 16 vCPUs (AMD EPYC, Intel Xeon).", "RPBE single point in VASP, after a rough start in RPBE, 6 runs (105 to 113 atoms): 353 to 589 s each on 16 vCPUs (AMD EPYC, Intel Xeon).", "HSE06-D3(BJ) single point in VASP, after a rough start in RPBE, 6 runs (105 to 113 atoms): 1,147 to 2,390 s each on 32 vCPUs (AMD EPYC, Intel Xeon).", "rev-vdW-DF2 single point of a molecule in VASP, after a rough start in RPBE, 2 runs (5 to 8 atoms): 43 to 47 s each on 8 vCPUs (AMD EPYC).", "RPBE single point of a molecule in VASP, after a rough start in RPBE, 2 runs (5 to 8 atoms): 26 to 30 s each on 8 vCPUs (AMD EPYC, Intel Xeon).", "HSE06-D3(BJ) single point of a molecule in VASP, after a rough start in RPBE, 2 runs (5 to 8 atoms): 29 to 37 s each on 8 vCPUs (AMD EPYC).", "r²SCAN+rVV10 force constants by finite differences in VASP, 5 runs (105 to 113 atoms): 4,391 to 23,266 s each on 32 vCPUs (AMD EPYC, Intel Xeon).", "r²SCAN+rVV10 force constants by finite differences in VASP, 2 runs (5 to 8 atoms): 939 to 2,566 s each on 8 vCPUs (AMD EPYC, Intel Xeon)."]}